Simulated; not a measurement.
{"formula": "Fr2LiEuBr6", "space_group": "Fm-3m", "property": "a calculation that gave no result", "of": {"calculation": "an absorption spectrum", "settings": {"gap": "HSE06", "wavelength": 589, "thickness": 500}}, "method": {"name": "an absorption spectrum, for the crystal as relaxed in r²SCAN+rVV10", "program": "dft"}, "notes": ["The remaining notes are on the crystal's structure and ground state.", "Nearly all the compounds of Fr from which the hull is built are copies of like elements' compounds, so a missing competing phase is likelier than usual.", "r²SCAN puts Eu's filled 4f levels too high, which narrows the gap of a compound of divalent Eu or closes it, and its volume can be 5% too small. It also binds trivalent Eu too weakly, by about 0.6 eV for each Eu atom beyond its usual error, in our test against measurement.", "Beside the open 4f shell of trivalent Ce, Eu or Yb, the gap in r²SCAN+rVV10 usually opens at the 4f levels, and was 4 to 8 times too narrow in our tests on five oxides.", "r²SCAN+rVV10 can choose the wrong magnetic order, or give one to a crystal that really has none."], "caution": "The crystal's structure or ground state is in some doubt; see the notes after the results.", "structure": {"cell": {"a": 11.102}, "sites": [["Fr", "8c", 0.25, 0.25, 0.25], ["Li", "4a", 0, 0, 0], ["Eu", "4b", 0.5, 0.5, 0.5], ["Br", "24e", 0.2445, 0, 0]], "relaxed_in": "r²SCAN+rVV10", "starting_structure": "a guess, made by putting other elements into another crystal's structure, with its cell estimated from like compounds, by learned potentials and a fit to DFT's volumes"}, "ground_state": {"method": "r²SCAN+rVV10", "program": "dft", "energy_above_hull_meV_per_atom": 0, "magnetic_order": "antiferromagnetic"}, "notes_on_the_results": {"notes": ["It stopped with an error.", "The remaining notes are on the crystal's structure and ground state.", "Its Eu has a moment of about 6 μB, which marks it as trivalent, or nearly so. The real trivalent ion has no moment in its ground state, since its orbital moment, which is left out here, cancels its spin. r²SCAN+rVV10 also puts its one empty majority-spin 4f level at or just above the Fermi level, which closes any real gap or makes it far too narrow.", "The spins lie 7.8 Å or more apart and hardly couple, so they would be paramagnetic at all but the lowest temperatures.", "A distortion to a lower symmetry strains the crystal by up to 1.2%, which is averaged out in the structure that is given."]}, "run_times": {"this_calculation": ["r²SCAN+rVV10 single point with independent-particle optics, stopped by an error, 3 runs (20 atoms, 64 k-points, 141 empty bands, spin-polarised): 1.8 to 11 min each on 16 vCPUs, summing to 16 min.", "r²SCAN+rVV10 single point with independent-particle optics (20 atoms, 64 k-points, 1 k-point for the optics, 51 empty bands, spin-polarised): 6.2 min on 16 vCPUs (Intel Xeon).", "Together these used 6.0 vCPU-hours."]}}